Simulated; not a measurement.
{"formula": "CaThBr6", "space_group": "Pmma", "property": "band gap under pressure", "method": {"name": "r²SCAN+rVV10, from cells of slightly less and more volume with the shape and atoms relaxed, at 0 K", "program": "dft", "known_error": "In our tests of r²SCAN on nine mostly stiff crystals without moments, the gap's dE/d ln V was on average 1.0 eV from the measured one and its dE/dP 7 meV per GPa, though a soft crystal's error per GPa can be many times that."}, "notes": ["Its molecules, chains or layers are only weakly bound to one another, so the modulus, and any slope per GPa, is rough.", "The slopes leave out spin–orbit coupling, which can change them.", "The remaining notes are on the crystal's structure and ground state.", "The gap of a halide in r²SCAN+rVV10 is typically 25 to 35% too narrow, by our tests."], "structure": {"cell": {"a": 9.08, "b": 4.211, "c": 12.13}, "sites": [["Ca", "2e", 0.25, 0, 0.2328], ["Th", "2f", 0.25, 0.5, 0.7564], ["Br", "2e", 0.25, 0, 0.587], ["Br", "2f", 0.25, 0.5, 0.0664], ["Br", "4i", 0.0668, 0, 0.8633], ["Br", "4j", 0.0565, 0.5, 0.3478]], "relaxed_in": "r²SCAN+rVV10", "starting_structure": "a calculated one from the Materials Project"}, "values": {"gap_slope_with_pressure_meV_per_GPa": 92.6, "gap_slope_with_log_volume_eV": -2.05, "least_direct_gap_slope_with_log_volume_eV": -2.05, "hydrostatic_bulk_modulus_GPa": 22.1}, "ground_state": {"method": "r²SCAN+rVV10", "program": "dft", "energy_above_hull_meV_per_atom": 42, "band_gap_eV": 2.6, "band_gap_with_spin_orbit_eV": 2.51, "magnetic_order": "none"}, "notes_on_the_results": {"notes": ["With 2% less and more volume (steps of 0.02 in ln V), and the shape and atoms relaxed, the pressure changes by +0.49 and −0.39 GPa, which is a bulk modulus of 22.1 GPa. Each 1% of volume changes a by 0.19%, b by −0.04% and c by 0.85%.", "The r²SCAN+rVV10 gap changes by +45 meV when squeezed and by −37 meV when stretched, so dE/d ln V is −2.05 eV and dE/dP is 92.6 meV per GPa.", "The gap stays direct, so the least direct gap has nearly the same slope."]}, "run_times": {"this_property": ["r²SCAN+rVV10 relaxation in a fixed cell, 8 runs (16 atoms, 84 k-points): from 12 s (1 step) to 32 s (5 steps) on 16 vCPUs (AMD EPYC), summing to 2.9 min.", "r²SCAN+rVV10 single point with band energies, 3 runs (16 atoms, bands at 26 k-points): from 10 s (20 k-points) to 12 s (24 k-points) on 16 vCPUs (AMD EPYC), summing to 33 s.", "Together these used 56 vCPU-minutes."]}}